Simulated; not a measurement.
{"formula": "K2CdBe2S4", "space_group": "C2/m", "property": "spin–orbit splittings at the band edges", "method": {"name": "r²SCAN with spin–orbit coupling", "program": "dft", "known_error": "In our tests on 11 semiconductors with no atom heavier than tellurium, r²SCAN's split-off energies were typically 5% under the measured ones (in Carrier and Wei, arXiv:cond-mat/0403409), while its gaps are usually too narrow, and its spin splittings have had only one test against measurement (Sakano et al., arXiv:1205.3005)."}, "notes": ["The bands, and so the gap, were made self-consistent with spin–orbit coupling, with no atom moved.", "The crystal has an inversion, which with time reversal keeps every level twofold, so no band's spins are split.", "Coordinates of k are in the reciprocal axes of the conventional cell.", "The remaining notes are on the crystal's structure and ground state.", "The gap in r²SCAN is typically 20 to 30% too narrow, by our tests."], "values": {"r²SCAN_gap_without_the_coupling_eV": 2.78, "r²SCAN_gap_with_the_coupling_eV": 2.78, "valence_top_at": "Γ", "conduction_bottom_at": "near k = (0.23, 0.48, 0.1)", "valence_spin_splitting_meV": 0, "valence_spin_splitting_coefficient_α_eV_Å": 0, "conduction_spin_splitting_meV": 0, "conduction_spin_splitting_coefficient_α_eV_Å": 0}, "structure": {"cell": {"a": 14.886, "b": 3.683, "c": 7.315, "beta": 110.31}, "sites": [["K", "4i", 0.1246, 0, 0.5272], ["Cd", "2a", 0, 0, 0], ["Be", "4i", 0.322, 0, 0.0218], ["S", "4i", 0.2137, 0, 0.1581], ["S", "4i", 0.4622, 0, 0.2164]], "relaxed_in": "r²SCAN", "starting_structure": "a calculated one from the Alexandria database"}, "ground_state": {"method": "r²SCAN", "program": "dft", "energy_above_hull_meV_per_atom": 45, "magnetic_order": "none"}, "notes_on_the_results": {"notes": ["Without the coupling, neither edge is a threefold level that lies clear of the other bands, so no split-off energy is given."]}, "run_times": {"this_property": ["r²SCAN+SOC single point with band energies (9 atoms, 60 k-points, with a search for the band edges over many further k-points): 9 s on 16 vCPUs (Intel Xeon)."]}}